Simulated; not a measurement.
{"formula": "SrAg2NiF6", "space_group": "P2_1/c", "property": "surface energy and band edges", "of": {"face": "(1 0 -1)", "termination": "F, with F at 0.30 Å, F at 0.57 Å and Ag at 1.16 Å beneath it as cut"}, "method": {"name": "r²SCAN+U (U = 2.4 eV on Ni) on a slab, with HSE06 for the band edges that are marked so", "program": "dft", "known_error": "Magnets with a gap are untested, and on ten faces of other crystals ionisation energies were on average 0.8 eV too low in r²SCAN and 0.4 eV off in HSE06, and up to 1.7 and 1.1 too low. No slab in those tests had a U."}, "notes": ["The slab was started in the crystal's magnetic order, and no other was tried at the face.", "The band edges are the crystal's own, and leave out the face's states in the gap.", "The moments are sizes, for each element's outermost atoms, however deep those lie. Each is within a sphere whose radius is about 0.4 of its atom's shortest bond, so a change in that bond at the face changes the value by that alone.", "The cut breaks 12.0 Ag–F (2.42 to 2.68 Å), 4.0 Ni–F (1.99 Å) and 4.0 Sr–F (2.42 Å) bonds per nm², for the two new faces together.", "With a U, the d or f electrons at a face may have several states, and no other was sought.", "The slab is bare and stoichiometric. A learned potential (PET-OMat) chose its cut and starting positions, from which r²SCAN+U relaxed it, with its middle held. A reconstruction may have been missed.", "The remaining notes are on the crystal's structure and ground state.", "In our tests on five chlorides and bromides, the gap in r²SCAN with a U was up to 1.5 eV too narrow. We have tested no fluoride, whose gap may be several eV too narrow.", "r²SCAN+U can choose the wrong magnetic order, or give one to a crystal that really has none."], "caution": "Some of these results are doubtful; see the notes after them.", "values": {"surface_energy_J_per_m2": 0.56, "ionisation_energy_eV": 6.1, "electron_affinity_eV": 3.58, "ionisation_energy_hse06_eV": 7.07, "electron_affinity_hse06_eV": 3.09, "gap_at_face_eV": 2.38, "filled_surface_states_above_valence_top_eV": 0.14, "tensile_surface_stress_averaged_over_directions_N_per_m": 0.9, "outer_atoms_move_out_from_slab_middle_A": {"F": -0.43}, "moment_within_spheres_of_topmost_atoms_μB": {"Ni": 1.72}, "their_moment_within_spheres_in_the_crystal_μB": {"Ni": 1.75}}, "structure": {"cell": {"a": 5.79, "b": 5.989, "c": 10.022, "beta": 123.95}, "sites": [["Ag", "4e", 0.2725, 0.059, 0.7518], ["Sr", "2a", 0, 0, 0], ["Ni", "2d", 0.5, 0, 0.5], ["F", "4e", 0.1535, 0.0567, 0.277], ["F", "4e", 0.2845, 0.6786, 0.0626], ["F", "4e", 0.4025, 0.2217, 0.072]], "relaxed_in": "r²SCAN+U (U = 2.4 eV on Ni)", "starting_structure": "a calculated one from the Alexandria database", "slab": {"atoms": 60, "thickness_A": 17.4, "surface_cell": {"a": 5.99, "b": 8.32, "gamma": 90.0}}}, "ground_state": {"method": "r²SCAN+U", "program": "dft", "energy_above_hull_meV_per_atom": 62, "magnetic_order": "ferromagnetic", "kind_of_order_is_decided_in_this_method": false}, "notes_on_the_results": {"notes": ["The surface stress isn't converged with thickness: a thinner slab gives 1.2 N/m.", "The remaining notes are on the crystal's structure and ground state.", "The magnetic order is undecided, since the lowest states are too close to rank with confidence."]}, "run_times": {"this_property": ["The learned potential PET-OMat, first guess at the structure, which DFT may not use (20 atoms): 8 s on 4 vCPUs (AMD EPYC).", "The learned potential PET-OMat, screening and relaxations of candidate slabs, 3 runs (at most 96 atoms): from 75 s (1 face) to 9.0 min (14 faces) on 16 vCPUs (AMD EPYC), summing to 13 min.", "r²SCAN+U single point, 13 runs (spin-polarised): from 17 s (20 atoms, 48 k-points) to 2.9 min (60 atoms, 16 k-points, cell with vacuum) on 16 vCPUs (Intel Xeon), summing to 16 min.", "r²SCAN+U relaxation in a fixed cell, 6 runs (spin-polarised, cell with vacuum): from 72 s (40 atoms, 9 k-points, 5 steps) to 3.4 min (60 atoms, 9 k-points, 5 steps) on 16 vCPUs (Intel Xeon), summing to 15 min.", "r²SCAN+U single point with band energies, 3 runs (60 atoms, spin-polarised, cell with vacuum): from 5.0 min (12 k-points, bands at 22 k-points) to 9.3 min (16 k-points, bands at 38 k-points) on 16 vCPUs (Intel Xeon), summing to 20 min.", "r²SCAN+U single point with band energies (20 atoms, 24 k-points, bands at 1 k-point, spin-polarised): 51 s on 4 vCPUs (Intel Xeon).", "HSE06 single point, 4 runs (spin-polarised): from 62 s (20 atoms, 24 k-points) to 6.4 min (40 atoms, 9 k-points, cell with vacuum) on 16 vCPUs (Intel Xeon), summing to 18 min.", "Together these used 22 vCPU-hours.", "These runs were for 3 cuts of its faces together."]}}